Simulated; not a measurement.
{"formula": "Ca2Au4Al3Sn", "space_group": "P-4m2", "property": "optical response and colour of a metal", "method": {"name": "r²SCAN", "program": "dft", "known_error": "In our tests on 21 metals, its reflectance near 633 nm missed the measured one by 4 percentage points in the median, but by 19 to 28 in copper, TiN and AuAl₂, and in an earlier test by 38 in VN."}, "notes": ["The spectrum is that of independent particles, without local fields or spin–orbit coupling. The free electrons' damping isn't calculated, but taken as 0.1 eV. The transitions between bands are smeared by 0.1 eV, and their lifetimes, which would smooth peaks and dips, are left out.", "A reflectance is a flat surface's at normal incidence, and the colour is that of its mirror reflection in daylight. They and ε are means over polarisations. The film is free-standing and has that mean ε, and the sunlight is AM1.5G. The sphere is far smaller than the wavelength, and a value for a range is a mean over photon energy. The dip is the lowest clear local minimum from 390 to 750 nm, and its place is only rough.", "r²SCAN puts the filled d bands of Au too high, so any transitions from them begin too low, in a true metal by some tenths of an eV.", "The lowest plasmon is taken as the first energy at which ε₁ rises through zero with an ε₂ under 2, or under 5 if that zero is sharp. The strongest peak of energy loss can lie far higher. Over 8 eV ε₁ often grazes zero, so the plasmon can be many eV wide, and another zero could have counted. Its energy hasn't been tested against measurement."], "values": {"unscreened_plasma_energy_of_free_electrons_eV": 5.19, "least_unscreened_plasma_energy_over_polarisations_eV": 3.5, "polarisation_of_plasmon_and_onset": "across c", "lowest_plasmon_eV": 11.22, "interband_onset_eV": null, "reflectance_percent": {"450 nm": 54, "550 nm": 69, "633 nm": 68, "650 nm": 66}, "permittivity_at_633_nm": {"ε1": -11, "ε2": 24}, "dip_in_reflectance": {"wavelength_nm": 400, "reflectance_percent": 48}, "interband_ε2": {"0.5 eV": 75, "0.75 eV": 58, "1 eV": 39, "1.25 eV": 25, "1.5 eV": 19, "2 eV": 22, "3 eV": 8.1, "5 eV": 5.7}, "plasmonic_quality_−ε1/ε2_at_633_nm": 0.47, "colour_CIELAB": {"L*": 86, "a*": -4, "b*": 11, "C*": 12}, "sunlight_absorbed_by_an_opaque_piece_percent": 30, "daylight_through_a_10_nm_film_percent": 27, "width_of_hyperbolic_range_eV": 0.0, "absorption_of_a_small_sphere_in_water_um2_per_um3": {"400 to 700 nm": 23, "700 to 1350 nm": 4.6}, "mean_interband_ε2_from_800_to_2500_nm": 42}, "structure": {"cell": {"a": 4.393, "c": 10.874}, "sites": [["Ca", "2g", 0, 0.5, 0.2423], ["Au", "1a", 0, 0, 0], ["Au", "1b", 0.5, 0.5, 0], ["Au", "2g", 0, 0.5, 0.6497], ["Al", "1c", 0.5, 0.5, 0.5], ["Al", "2g", 0, 0.5, 0.878], ["Sn", "1d", 0, 0, 0.5]], "relaxed_in": "r²SCAN", "starting_structure": "a calculated one from the Alexandria database"}, "ground_state": {"method": "r²SCAN", "program": "dft", "energy_above_hull_meV_per_atom": 49, "magnetic_order": "none"}, "notes_on_the_results": {"notes": ["The free electrons' plasma energy is 5.19 eV (5.9 across c and 3.5 along c). The plasmon is given for light polarised across c, where the crystal conducts best. With the transitions between bands, the lowest plasmon lies at 11.22 eV, where that polarisation's ε₁ rises through zero and ε₂, with the free electrons' part, is 1.4.", "Up to 8 eV, the mean ε₂ of the transitions between bands has a local peak of 9.5 at 3.2 eV. For light polarised across c, the ε₂ of the transitions between bands is already over 1 at 0.3 eV, the lowest energy that is looked at, so no onset is given. A clear window, in which it stays under 1 just above the plasmon, is looked for only where the plasmon lies under 5 eV.", "The absorption of a small sphere of it in water has no strong, clear peak between 0.5 and 5 eV, but rises to 80 μm² per μm³ by 5 eV. The sphere's plasmon needs ε₁ near −3.5 and a small ε₂.", "From 2.76 eV to 3.17 eV, ε₁ is negative for one polarisation and positive for another. But to count as hyperbolic it has to be larger in size than ε₂ in both, and no such range is 0.05 eV wide. Within that stretch it comes nearest at 2.88 eV, where ε is −5.4 + 7.0i across c and 1.4 + 8.5i along c."]}, "run_times": {"this_property": ["r²SCAN single point with independent-particle optics (10 atoms, 294 k-points, 147-point k-mesh for the optics, 133 bands, k·p interpolation between the k-points): 85 s on 4 vCPUs (AMD EPYC)."]}}